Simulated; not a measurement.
{"formula": "K3OI", "space_group": "Pm-3m", "property": "point defect", "of": {"defect": "Tm on K's site"}, "method": {"name": "r²SCAN+rVV10 supercell at one k-point, searched from several starting structures in PBEsol, corrected for its size, and set against HSE06's band edges, with the 4f electrons of Tm held in the core, as many as Tm³⁺ has", "program": "VASP 6.6.1, with our DFT code for the band edges and the permittivity, and pydefect 0.10.1 for the correction", "known_error": "This sort of defect wasn't checked systematically, but donors' levels deeper than 0.1 eV were 0.4 eV from measured ones on average, and anion vacancies' 0.6 eV; any level at which the 4f shell of Tm gains or loses an electron is missing, and so is any charge that needs one; formation energies were 0.5 eV off for Schottky and Frenkel pairs, nearly all in halides, and a like calculation of neutral oxygen vacancies was 0.8 eV off."}, "notes": ["Charges from +2 to 0 were calculated, in a supercell of 50 atoms whose images lie 11.7 Å apart. There, at one mean-value k-point, away from Γ, VASP relaxed ten defect structures with PBEsol, and then, with r²SCAN+rVV10, the best at each charge that the defect held. A relaxation stops, often at its first step in the second functional, once it is predicted to gain under 4 meV more in the first or 8 meV in the second, and that gain is counted. One that runs out of steps may have up to 50 meV left. The size correction (after Kumagai and Oba) uses a static permittivity of 7.8.", "The competing phases have Tm only as trivalent, so a real phase with another valence could raise the defect's least cost.", "I₂ and O₂ are taken as no richer than at 1000 K and 1 bar, and all else is at 0 K.", "Only the nearest neighbours are listed, so longer bonds may be left out.", "The remaining notes are on the crystal's structure and ground state.", "The gap in r²SCAN+rVV10 is typically 20 to 30% too narrow, by our tests."], "caution": "Some of these results are doubtful; see the notes after them.", "structure": {"cell": {"a": 5.25}, "sites": [["K", "3c", 0, 0.5, 0.5], ["O", "1b", 0.5, 0.5, 0.5], ["I", "1a", 0, 0, 0]], "relaxed_in": "r²SCAN+rVV10", "starting_structure": "a measured one from the Crystallography Open Database"}, "values": {"host_band_gap_eV": 2.37, "stable_charges": [2, 1, 0], "further_charges_may_be_stable": true, "transition_levels": [{"charges": "+2/+1", "above_valence_band_eV": 1.55, "below_conduction_band_eV": 0.82}, {"charges": "+1/0", "above_valence_band_eV": 1.84, "below_conduction_band_eV": 0.53}], "formation_energy_with_fermi_level_at_valence_band_top_eV": {"+2": 1.51, "+1": 3.06, "0": 4.91}, "formation_energy_with_fermi_level_in_mid_gap_eV": 3.88, "growth_for_these_energies": {"favours_the_defect": "most", "chemical_potentials_from_elements_at_0_K_eV": {"Tm": -5.23, "K": 0.0}, "in_equilibrium_with": ["elemental K", "solid K₁₀O₃I₄ from Alexandria", "solid KTmO₂ from the Materials Project"]}, "unpaired_electrons_outside_4f_shells": {"+2": 0, "+1": 1, "0": 0}, "capture_of_a_carrier": {"charge_before": 1, "captures": "hole", "zero_phonon_line_eV": 1.55, "relaxation_energy_eV": 1.11, "mean_phonon_energy_meV": 18, "huang_rhys_factor": 60.4, "classical_barrier_to_nonradiative_capture_eV": 0.04, "emission_peak_if_radiative_eV": null, "emission_width_at_300_K_eV": null}}, "ground_state": {"method": "r²SCAN+rVV10", "program": "our DFT code", "energy_above_hull_meV_per_atom": 0, "magnetic_order": "none"}, "notes_on_the_results": {"notes": ["Aligned by the mean electrostatic potential, HSE06's valence-band top lies 0.67 eV below r²SCAN+rVV10's, and its conduction-band bottom 0.18 eV above r²SCAN+rVV10's, whose gap is 1.51 eV with the supercell's settings. These values leave out spin–orbit coupling, which hardly changes the ground state's gap. Unless it is said below, a deep level stays put while those edges move, so its depth changes by that edge's shift.", "At a charge of +2, it has 2 O at 2.06 Å, where K had 2 O at 2.62 Å. At a charge of +1, with one unpaired electron and 64% of the atoms' spin on one Tm, it has 2 O at 2.07 Å, where K had 2 O at 2.62 Å. At a charge of 0, it has 2 O at 2.09 Å, where K had 2 O at 2.62 Å.", "At a charge of +1 the defect can capture a hole from the valence-band top, which frees 1.55 eV. The atoms then move, by 9.3 amu^½ Å in mass-weighted distance, and give 1.11 eV to phonons, so the emission peaks at 0.44 eV. Of that relaxation, 0.38 eV is the correction for the cell's size, mostly for the ions' polarisation beyond it. The motion and its forces are only those within the cell. By the forces that set off that motion, the phonons' mean energy is 18 meV, and so the Huang–Rhys factor is 60. That makes the band 0.34 eV wide at half its height in the cold, and 0.58 eV at 300 K. The two states' parabolas cross 0.04 eV up, which is the classical barrier to capture without light. Any error in HSE06's gap passes into these energies. Stiff modes rule the phonons' mean energy, so the Huang–Rhys factor is a lower bound. This isn't the light of a transition within Tm's own d or f shells, which wasn't calculated. By these energies so much of what the capture frees goes to phonons that it would hardly give light, so its peak and width are only for information. The hole is taken from its band's edge, though by this method it first traps itself in this crystal, by 0.29 eV, which would lower the zero-phonon line by as much. In our tests in GaN, this method's emission peaks were 0.15 to 0.9 eV too low.", "The 4f electrons of Tm are held in the core, so any band edge, level or trapping that they would bring is left out. No run was made at a negative charge, since the search stops where PBEsol shows no level of the defect's own for more electrons, so such a state isn't ruled out.", "The remaining notes are on the crystal's structure and ground state.", "Learned potentials relaxed some other structures of this formula and put them higher, and DFT didn't calculate them, so one may still be lower."]}, "run_times": {"this_property": ["Our DFT code, r²SCAN single point, 2 runs (5 atoms): 5 s (54 k-points) and 5 s (256 k-points) on 4 vCPUs (AMD EPYC).", "Our DFT code, r²SCAN single point with band energies, 2 runs (5 atoms, 54 k-points): 5 s (bands at 2 k-points) and 7 s (bands at 36 k-points) on 4 vCPUs (AMD EPYC).", "Our DFT code, HSE06 single point (5 atoms, 54 k-points): 9 s on 16 vCPUs (AMD EPYC).", "Our DFT code, r²SCAN single point with band energies (5 atoms, 128 k-points, bands at 4 k-points): 6 s on 4 vCPUs (AMD EPYC).", "Our DFT code, r²SCAN DFPT Γ-point phonons, permittivity and Born charges with their ground state (5 atoms, 5×5×5 k-mesh, further k-points of its own for the field's response): 32 s on 4 vCPUs (AMD EPYC).", "pydefect, finite-size charge corrections, 10 runs: 1 to 3 s each on 4 vCPUs (AMD EPYC), summing to 20 s.", "Its runs, timed or not, include those on the perfect crystal, and any on an element, but not those behind its hull of competing phases."]}}